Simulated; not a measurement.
{"formula": "ScPtAs", "space_group": "P-62m", "property": "electric field gradients and quadrupole couplings", "method": {"name": "r²SCAN", "program": "dft", "known_error": "In our tests on 74 crystals, 83 quadrupole couplings of various elements lay typically 10% from the measured ones, and within 25% four times in five, though small ones can be far off."}, "notes": ["The gradients are for atoms at rest. Vzz is the tensor's principal value of largest size. A coupling is the size of eQVzz/h, for the isotope's tabulated quadrupole moment Q (Stone, IAEA, INDC(NDS)-0833, 2021). A site's number counts its element's sites in the structure's order.", "Spin–orbit coupling is left out, which can move the gradients at and beside Pt. In our tests it moved some heavy elements' by next to nothing, and Bi's in Bi₂Se₃ by over half."], "caution": "Some of these results are doubtful; see the notes after them.", "structure": {"cell": {"a": 6.82, "c": 3.852}, "sites": [["Sc", "3f", 0.4021, 0, 0], ["Pt", "3g", 0.7257, 0, 0.5], ["As", "1a", 0, 0, 0], ["As", "2d", "1/3", "2/3", 0.5]], "relaxed_in": "r²SCAN", "starting_structure": "a calculated one from the Alexandria database"}, "values": {"sites": {"Sc": {"Vzz_1e21_V_per_m2": -1.76, "asymmetry": 0.76, "isotope": "45Sc", "quadrupole_coupling_size_MHz": 9.38, "highest_NQR_line_MHz": 1.88}, "Pt": {"Vzz_1e21_V_per_m2": null}, "As1": {"Vzz_1e21_V_per_m2": 10.7, "asymmetry": 0.0, "Vzz_axis": "along c", "isotope": "75As", "quadrupole_coupling_size_MHz": 80.3, "highest_NQR_line_MHz": 40.1}, "As2": {"Vzz_1e21_V_per_m2": -11.4, "asymmetry": 0.0, "Vzz_axis": "along c", "isotope": "75As", "quadrupole_coupling_size_MHz": 85.8, "highest_NQR_line_MHz": 42.9}}}, "ground_state": {"method": "r²SCAN", "program": "dft", "energy_above_hull_meV_per_atom": 89, "magnetic_order": "none"}, "notes_on_the_results": {"notes": ["In 10²¹ V/m², Vzz comes out as −12.2 (asymmetry 0.25) at Pt. That isn't given as a value, since it's what is left of large parts that cancel, on which our codes have disagreed.", "By Löwdin's projections, As1's p orbital along the axis of Vzz holds 1.24 electrons, and the two across it 1.33 each on average; As2's p orbital along the axis of Vzz holds 1.41 electrons, and the two across it 1.28 each on average. These counts move charge from anions to cations, so they compare only between sites with like neighbours, and to about 0.03 electron. In our tests an imbalance of under 0.2 electron followed the gradient poorly.", "At Sc, a coarser mesh of k-points may change the gradient by up to a quarter, or by 0.04 × 10²¹ V/m² where it is small.", "The remaining notes are on the crystal's structure and ground state.", "Another structure of this formula, one built by analogy with a form of ScPtSb, in space group F-43m, lies 73 meV per atom below the crystal.", "The ground state's bands, in r²SCAN, touch or overlap only slightly, and that functional can close a real gap."]}, "run_times": {"this_property": ["r²SCAN single point with electric field gradients (9 atoms, 3,024 k-points): 23 s on 16 vCPUs (Intel Xeon).", "r²SCAN single point with electric field gradients (9 atoms, 1,700 k-points): 54 s on 4 vCPUs (Intel Xeon).", "r²SCAN single point (9 atoms, 832 k-points): 41 s on 4 vCPUs (Intel Xeon).", "Together these used 12 vCPU-minutes."]}}